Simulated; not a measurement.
{"formula": "AuRh(SO4)2", "space_group": "C2/m", "property": "band gap", "method": {"name": "HSE06, without phonons or spin–orbit coupling, but for the values that name the coupling", "program": "dft"}, "notes": ["If this gap lies between the filled and the empty d levels of Rh, excitations within that shell can absorb light far below it.", "HSE06's band edges were sought on its k-mesh, at points where the ground state's bands lie at or near their edges, and where its own levels pointed to a narrower gap. So a place that symmetry doesn't fix is usually taken from those bands, and is only rough.", "The change that spin–orbit coupling makes to the gap is from HSE06 made self-consistent with it.", "Coordinates of k are in the reciprocal axes of the conventional cell."], "values": {"band_gap_eV": 2.56, "gap_type": "indirect", "valence_top_at": "near k = (0.09, 0.53, −0.03)", "conduction_bottom_at": "zone-boundary point k = (0.5, 0.5, 0)", "least_direct_gap_eV": 2.62, "least_direct_gap_at": "zone-boundary point k = (0.5, 0.5, 0)", "band_gap_with_spin_orbit_eV": 2.35, "least_direct_gap_with_spin_orbit_eV": 2.38}, "structure": {"cell": {"a": 8.079, "b": 5.206, "c": 8.03, "beta": 98.53}, "sites": [["Au", "2a", 0, 0, 0], ["Rh", "2c", 0, 0, 0.5], ["S", "4i", 0.3324, 0, 0.3069], ["O", "4i", 0.2349, 0, 0.1384], ["O", "4i", 0.2383, 0, 0.4507], ["O", "8j", 0.0578, 0.268, 0.6831]], "relaxed_in": "r²SCAN", "starting_structure": "a calculated one from the Alexandria database"}, "ground_state": {"method": "r²SCAN", "program": "dft", "energy_above_hull_meV_per_atom": 67, "band_gap_eV": 1.36, "band_gap_with_spin_orbit_eV": 1.21, "magnetic_order": "none"}, "notes_on_the_results": {"on_the_method": {"known_error": "In our tests on 13 compounds of Ru, Rh or Os without moments, to which it gave under 2.3 eV, HSE06's gap was always wider than the measured one, by 0.35 eV on average."}}, "run_times": {"this_property": ["HSE06 single point with band energies, 2 runs (12 atoms): 15 s (24 k-points, bands at 3 k-points) and 34 s (108 k-points, bands at 5 k-points) on 16 vCPUs (AMD EPYC).", "HSE06+SOC single point with band energies (12 atoms, 24 k-points, bands at 3 k-points): 96 s on 16 vCPUs (AMD EPYC).", "Together these used 39 vCPU-minutes."]}}